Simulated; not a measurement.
{"material": "amorphous Si₅₆Ca₄₄ oxide", "family": "silicate glasses and oxynitrides", "design": {"base": "Si", "second": "Ca", "second_percent": 44, "third": null, "third_percent": 0, "fourth": null, "fourth_percent": 0, "nitrogen": 0}, "nominal_atomic_percent": {"Ca": 17.19, "O": 60.94, "Si": 21.88}, "method": "One cell of this glass, which learned potentials quenched from the melt and DFT then relaxed. One cell's values scatter about the glass's. Springs kept the hot anions from pairing. So fast a quench leaves more disorder than a real glass has, and the composition may really crystallise or unmix. VASP then calculated the cells in r²SCAN+rVV10 at one k-point, without spin. A cell counts as relaxed if no force is over 0.15 eV/Å. A learned potential proposes how the ions follow a strain or a field, and directions in which it slides are pinned. That can leave one cell's modulus a fifth too high. The moduli are Voigt's averages, an upper bound. Neighbours are counted within 1.32 times the cation's usual distance to its three nearest anions, and their means are over the cations. The mean bond length averages each kind of bond's median. The formation energy is from the elements' crystals and molecules, whose runs had their own cutoff and k-meshes, with no correction. The electrons' responses are plain r²SCAN's. The spectrum is of independent electrons on a finer mesh, with the empty bands raised by HSE06's shift. Tauc's line is fitted where α is 30,000 to 200,000 per cm, and no gap is given where it ends well below the cells' lowest transitions. The index is at 633 nm, from ε∞ in a finite field, with that spectrum's dispersion.", "check_against_measurements": {"summary": "Against measurements on dense films and bulk glasses of oxides and oxynitrides, this method's mean error, and its root-mean-square error in a change, were: density 1% low and 5% (45 cases); Young's modulus 18% low and 21% (29 cases); index 1% high and 3% (34 cases); dielectric constant κ 3% low and 37% (76 cases); Tauc gap 13% low and 23% (31 cases, and 1 with no value). Over amorphous materials of all sorts, they were 1% high and 2% for 50 bond lengths, and 1% high and 13% for 53 coordination numbers. No formation energy or thermal conductivity was compared.", "properties": {"density": {"bar": "met", "least_change_taken_as_resolved": "12%"}, "Young's modulus": {"bar": "missed, with an error in a change of 21% (23% among films), against a bar of 11% and 64% for predicting no change", "least_change_taken_as_resolved": "26%"}, "refractive index": {"bar": "missed, with an error in a change of 4.1% among films, against a bar of 3.5% and 19% for predicting no change", "least_change_taken_as_resolved": "7%"}, "dielectric constant κ": {"bar": "missed, with an error in a change of 37% (45% among films), against a bar of 15% and 90% for predicting no change", "least_change_taken_as_resolved": "57%"}, "Tauc gap": {"bar": "missed, with an error in a change of 23%, against a bar of 9% and 39% for predicting no change", "least_change_taken_as_resolved": "26%"}, "mean bond length": {"bar": "missed, with an error in a change of 2.7% among films, against a bar of 2% and 22% for predicting no change", "least_change_taken_as_resolved": "4%"}, "mean coordination number": {"bar": "missed, with an error in a change of 13% (15% among films), against a bar of 10% and 69% for predicting no change", "least_change_taken_as_resolved": "17%"}}}, "atoms_in_the_cell": {"Ca": 17, "O": 61, "Si": 22}, "density_g_per_cm3": 2.804, "youngs_modulus_gpa": 71.186, "mean_coordination": 4.949, "mean_bond_length_angstrom": 2.044, "formation_energy_ev_per_atom": -3.169, "static_dielectric_constant": 7.793, "refractive_index": 1.632, "tauc_gap_ev": 6.331, "bulk_modulus_gpa": 55.443, "shear_modulus_gpa": 27.677, "electronic_dielectric_constant": 2.621, "hse06_gap_between_levels_at_gamma_ev": 5.602, "failures": [], "structure_from_the_learned_potential": {"cubic_cell_side_angstrom": 11.085, "positions_angstrom": {"Ca": [[9.777, 8.243, 3.316], [1.423, 3.875, 0.966], [4.426, 4.127, 5.244], [3.979, 4.175, 9.558], [4.478, 1.971, 1.737], [0.334, 10.11, 0.358], [3.343, 9.503, 9.678], [0.314, 5.051, 3.63], [3.15, 9.951, 2.231], [4.566, 6.491, 1.964], [0.566, 6.92, 0.254], [7.435, 0.537, 9.514], [8.637, 9.141, 6.545], [2.707, 0.724, 6.651], [3.017, 7.647, 5.645], [8.62, 5.64, 5.7], [10.936, 1.019, 4.095]], "O": [[8.366, 3.809, 1.832], [8.483, 8.675, 9.655], [3.057, 2.493, 10.948], [5.985, 8.398, 3.219], [2.442, 5.275, 5.49], [9.086, 1.808, 10.447], [0.832, 2.85, 2.894], [7.276, 4.44, 9.381], [4.549, 1.841, 5.626], [5.582, 10.817, 4.219], [5.541, 10.469, 1.709], [10.306, 9.738, 5.059], [10.96, 6.302, 9.045], [6.991, 8.525, 0.74], [10.843, 5.264, 5.85], [9.763, 8.237, 0.869], [8.596, 10.527, 0.503], [5.69, 6.004, 4.261], [8.376, 6.991, 7.578], [1.754, 1.982, 5.079], [7.704, 3.54, 6.888], [3.26, 7.917, 3.38], [0.693, 7.279, 3.878], [10.586, 5.207, 1.282], [5.615, 10.235, 10.17], [9.608, 1.799, 5.94], [1.391, 8.562, 1.652], [7.145, 1.143, 5.702], [10.869, 8.662, 7.325], [2.68, 0.708, 8.898], [1.922, 9.609, 5.76], [6.192, 2.152, 8.709], [0.329, 0.14, 6.826], [2.092, 6.022, 1.972], [9.068, 5.994, 3.149], [3.925, 8.607, 7.753], [5.35, 8.194, 5.708], [1.328, 4.344, 7.811], [5.405, 5.111, 0.142], [8.896, 0.006, 7.77], [7.922, 10.145, 3.003], [3.406, 3.432, 3.212], [10.458, 10.597, 2.358], [5.209, 10.678, 6.733], [1.989, 5.247, 10.201], [1.163, 8.491, 9.584], [8.861, 1.439, 2.623], [4.319, 8.438, 0.591], [0.642, 1.405, 10.609], [6.671, 8.878, 7.877], [7.829, 7.702, 4.934], [6.339, 2.269, 2.734], [2.76, 0.944, 2.864], [6.535, 6.876, 9.65], [1.544, 6.858, 7.26], [8.188, 3.268, 4.387], [5.237, 4.368, 7.6], [10.953, 3.814, 10.045], [8.035, 5.882, 0.481], [2.513, 10.916, 0.24], [10.624, 2.063, 8.288]], "Si": [[5.615, 9.362, 0.402], [6.307, 9.978, 3.069], [6.548, 3.593, 8.159], [2.262, 2.328, 3.58], [2.305, 1.149, 10.385], [6.281, 7.46, 4.55], [8.108, 2.424, 5.775], [10.466, 2.247, 9.891], [0.758, 4.894, 9.226], [5.597, 0.677, 5.558], [8.474, 8.86, 0.186], [9.02, 5.288, 1.686], [1.841, 7.44, 2.763], [7.827, 2.714, 2.84], [10.076, 0.945, 7.297], [5.263, 9.08, 7.086], [0.396, 9.706, 6.155], [6.814, 5.497, 10.53], [1.217, 5.366, 6.511], [0.592, 7.647, 8.342], [8.957, 11.019, 2.048], [7.524, 7.702, 8.701]]}}, "structure_relaxed_by_dft": {"cubic_cell_side_angstrom": 11.045, "positions_angstrom": {"Ca": [[9.753, 8.233, 3.306], [1.438, 3.879, 0.987], [4.424, 4.121, 5.218], [3.956, 4.209, 9.535], [4.442, 1.955, 1.725], [0.349, 10.077, 0.354], [3.318, 9.469, 9.639], [0.294, 5.035, 3.619], [3.15, 9.917, 2.255], [4.563, 6.456, 1.967], [0.576, 6.904, 0.266], [7.405, 0.518, 9.477], [8.611, 9.122, 6.51], [2.714, 0.741, 6.632], [3.011, 7.606, 5.642], [8.57, 5.619, 5.643], [10.909, 1.019, 4.062]], "O": [[8.285, 3.824, 1.808], [8.473, 8.603, 9.609], [3.04, 2.507, 10.901], [5.96, 8.361, 3.182], [2.435, 5.242, 5.469], [9.03, 1.801, 10.453], [0.823, 2.851, 2.89], [7.247, 4.394, 9.359], [4.543, 1.849, 5.588], [5.554, 10.761, 4.202], [5.519, 10.434, 1.679], [10.277, 9.749, 5.03], [10.892, 6.279, 9.021], [6.963, 8.478, 0.727], [10.79, 5.223, 5.83], [9.738, 8.198, 0.882], [8.566, 10.474, 0.475], [5.713, 5.967, 4.255], [8.355, 6.949, 7.52], [1.744, 2.021, 5.093], [7.674, 3.523, 6.859], [3.264, 7.878, 3.391], [0.69, 7.257, 3.892], [10.549, 5.186, 1.282], [5.593, 10.176, 10.103], [9.589, 1.795, 5.915], [1.394, 8.537, 1.666], [7.134, 1.114, 5.675], [10.828, 8.635, 7.281], [2.665, 0.697, 8.865], [1.941, 9.582, 5.732], [6.172, 2.108, 8.64], [0.355, 0.147, 6.824], [2.082, 5.996, 1.98], [9.028, 5.984, 3.143], [3.91, 8.536, 7.737], [5.333, 8.168, 5.678], [1.316, 4.315, 7.798], [5.384, 5.09, 0.158], [8.881, 0.003, 7.756], [7.899, 10.121, 2.974], [3.404, 3.43, 3.19], [10.431, 10.573, 2.331], [5.169, 10.637, 6.712], [1.973, 5.255, 10.174], [1.142, 8.469, 9.551], [8.839, 1.455, 2.588], [4.291, 8.39, 0.587], [0.633, 1.38, 10.583], [6.659, 8.844, 7.841], [7.818, 7.715, 4.897], [6.305, 2.231, 2.72], [2.735, 0.938, 2.893], [6.493, 6.83, 9.586], [1.524, 6.82, 7.237], [8.151, 3.258, 4.362], [5.211, 4.358, 7.577], [10.916, 3.796, 10.044], [8.018, 5.891, 0.459], [2.531, 10.892, 0.26], [10.568, 2.073, 8.283]], "Si": [[5.587, 9.313, 0.383], [6.285, 9.946, 3.041], [6.518, 3.565, 8.125], [2.255, 2.34, 3.589], [2.297, 1.154, 10.352], [6.271, 7.445, 4.524], [8.083, 2.408, 5.748], [10.413, 2.236, 9.891], [0.738, 4.875, 9.209], [5.577, 0.669, 5.536], [8.45, 8.804, 0.175], [8.981, 5.284, 1.673], [1.841, 7.412, 2.776], [7.787, 2.711, 2.817], [10.057, 0.953, 7.278], [5.242, 9.039, 7.067], [0.412, 9.685, 6.126], [6.79, 5.473, 10.492], [1.206, 5.323, 6.489], [0.568, 7.617, 8.311], [8.931, 10.995, 2.01], [7.5, 7.652, 8.649]]}}, "run_times": ["melt and quench on the learned potential PET-MAD-S 1.6 (with VASP's single points, to correct its pressure), 6 runs (100 to 102 atoms): 4,630 to 7,564 s each on 4 vCPUs (AMD EPYC).", "r²SCAN+rVV10 relaxation in VASP, 6 runs (100 to 102 atoms): 299 to 1,142 s each on 16 vCPUs (AMD EPYC, Intel Xeon).", "r²SCAN response to a field in VASP, 4 runs (100 to 102 atoms): 1,218 to 2,420 s each on 16 vCPUs (AMD EPYC, Intel Xeon).", "r²SCAN response to a field in VASP (again, by damped steps, as the Born charges had missed their sum rule) (100 atoms): 3,008 s on 16 vCPUs (AMD EPYC).", "r²SCAN+rVV10 force constants in VASP, 4 runs (100 to 102 atoms): 552 to 771 s each on 16 vCPUs (AMD EPYC).", "r²SCAN+rVV10 elastic constants in VASP, 6 runs (100 to 102 atoms): 753 to 1,132 s each on 16 vCPUs (AMD EPYC, Intel Xeon).", "HSE06 levels in VASP, 4 runs (100 to 102 atoms): 181 to 348 s each on 16 vCPUs (AMD EPYC, Intel Xeon).", "r²SCAN optical spectrum in VASP, 4 runs (100 to 102 atoms): 513 to 734 s each on 16 vCPUs (AMD EPYC)."]}